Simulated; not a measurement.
{"formula": "La2O3", "space_group": "P-3m1", "property": "a dopant's or impurity's charge states, levels and formation energy", "of": {"defect": "Br on O's site", "site": ["O", "1a", 0, 0, 0]}, "series": ["Guests on O's site in La2O3 (P-3m1)", "Br on O's site in different crystals"], "results": {"r²SCAN": {"method": {"name": "r²SCAN supercell at one k-point, searched from several starting structures in PBEsol, corrected for its size, and set against HSE06's band edges, with the energies of the states that are stable or nearly so from a larger supercell of 120 atoms", "program": "VASP 6.6.1 for the supercells and the alignment of the band edges, and our DFT code for the host's permittivities, gap in HSE06 and competing phases, with our own scripts for the search, the relaxations and the size correction", "known_error": "As it's run here, 16 levels of single donors were 0.12 eV from measured ones on average, or 39% of their mean depth. It gave no value for 4 more, which may be the harder ones. The tests of the method as it's run here weren't blind: the calculation, and our rules for which values count, were refined after results on those cases had been seen, though nothing was fitted to them. With earlier builds and no larger supercell, a blind test missed our pass mark on 20 donors, whose depths were 0.15 eV from measured ones on average (75% of the mean depth). Formation energies were checked only for 8 interstitial 3d metals in Si, and were 0.43 eV (16%) from measured ones on average, and mostly too low.", "formation_energies": "They are VASP's, all lowered by 0.11 eV, which is our DFT code's difference from it on single points at a charge of +1, each with its own elements. That is because VASP's PAW files here are lighter."}, "values": {"host_band_gap_in_HSE06_eV": 5.28, "stable_charges": [1, 0], "further_charges_may_be_stable": true, "transition_levels": [{"charges": "+1/0", "above_valence_band_eV": null, "below_conduction_band_eV": null}], "formation_energy_with_fermi_level_at_valence_band_top_eV": {"+1": -2.15, "0": null}, "formation_energy_with_fermi_level_in_mid_gap_eV": 0.49, "growth_for_these_energies": {"favours_the_defect": "most", "chemical_potentials_from_elements_at_0_K_eV": {"Br": -3.84, "O": -6.12}, "in_equilibrium_with": ["elemental La", "solid La₃O₄Br (structure by analogy)"]}}, "bader_charges": {"method": "Bader's partition of r²SCAN's density in our DFT code, on VASP's structures and spins, in units of e. They are usually much smaller than formal charges.", "by_the_cell's_charge": {"+1": {"guest": -0.7, "atom_that_it_replaces": -1.44, "nearest_neighbours": [{"element": "La", "count": 6, "mean_charge": 2.07, "in_the_perfect_crystal": 2.09}, {"element": "O", "count": 6, "mean_charge": -1.36, "in_the_perfect_crystal": -1.37}]}}}, "second_code": {"method": "Our DFT code repeated the stable states in r²SCAN as single points on VASP's structures and spins, with its own PAW files and its own energies of the elements. It then searched each for a lower electronic state, with the spin free and the atoms held. The structures, the band edges, any change in a larger supercell and any hydrogen-like estimate are taken from the first calculation, so those aren't checked.", "formation_energy_from_the_elements_in_mid_gap": {"VASP_eV": 2.88, "dft_eV": 2.77, "difference_as_percent": -3.8}, "search_by_charge": {"+1": "It found no state more than 0.05 eV lower."}}}, "HSE06": {"method": {"name": "HSE06 supercell at one k-point, with the atoms relaxed from where r²SCAN left them after a search in PBEsol, and corrected for its size, with r²SCAN's changes of energy in a larger supercell of 120 atoms", "program": "Our DFT code, after the semilocal runs in VASP 6.6.1, with our own scripts for the search, the relaxations and the size correction", "known_error": "As it's run here, 19 levels of single donors were 0.10 eV from measured ones on average, or 32% of their mean depth. It gave no value for 1 more, which may be the harder ones. The tests of the method as it's run here weren't blind: the calculation, and our rules for which values count, were refined after results on those cases had been seen, though nothing was fitted to them. With an earlier build of VASP, no larger supercell and the atoms held, a blind test missed our pass mark on 20 donors, whose depths were 0.13 eV from measured ones on average (59% of the mean depth)."}, "values": {"host_band_gap_eV": 5.23, "stable_charges": [1, 0], "further_charges_may_be_stable": true, "transition_levels": [{"charges": "+1/0", "above_valence_band_eV": 4.81, "below_conduction_band_eV": 0.42, "doubt": "One of its states may have a widely spread carrier, so it is less sure"}]}}, "DD-RSH-CAM": {"method": {"name": "DD-RSH-CAM supercell at one k-point, with the atoms relaxed from where r²SCAN left them after a search in PBEsol, and corrected for its size, with r²SCAN's changes of energy in a larger supercell of 120 atoms", "program": "Our DFT code, after the semilocal runs in VASP 6.6.1, with our own scripts for the search, the relaxations and the size correction", "known_error": "As it's run here, 20 levels of single donors were 0.15 eV from measured ones on average, or 50% of their mean depth, and mostly too deep. The tests of the method as it's run here weren't blind: the calculation, and our rules for which values count, were refined after results on those cases had been seen, though nothing was fitted to them. With an earlier build of VASP, no larger supercell and the atoms held, a blind test missed our pass mark on 17 donors, whose depths were 0.19 eV from measured ones on average (79% of the mean depth)."}, "values": {"host_band_gap_eV": 6.23, "stable_charges": [1, 0], "further_charges_may_be_stable": true, "transition_levels": [{"charges": "+1/0", "above_valence_band_eV": 5.51, "below_conduction_band_eV": 0.73, "doubt": "One of its states may have a widely spread carrier, so it is less sure"}]}}}, "agreement": "The functionals r²SCAN, HSE06 and DD-RSH-CAM agree that this defect can turn positive (a donor level), and that it is stable at a charge of +1 and 0. A level counts here however deep it is, and needn't dope the crystal. Further charges may be stable in each. The one level that can be compared is (+1/0): HSE06 and DD-RSH-CAM put it 92% and 88% of the way up their gaps, and differ by 4% of the gap. Levels that aren't settled in r²SCAN are left out of this comparison, and may differ more. These results aren't independent: the hybrids start from r²SCAN's structures and spins, or from each other's, and try no other charge, and r²SCAN takes HSE06's band edges.", "formation_energy_from_the_elements_in_mid_gap": {"about": "The guest comes from its element at 0 K, and any atom that it replaces returns to its own, so no compound limits their chemical potentials. The Fermi level is in the middle of HSE06's gap, and each method has its own lowest charge there. The elements have r²SCAN's structures and magnetic orders in each method, but for weak moments and moves worth under 0.05 eV, and any change that r²SCAN found in a larger supercell is added in each. Unless it's noted otherwise, the r²SCAN and rev-vdW-DF2 values are VASP's, shifted by our DFT code's difference from it on single points in r²SCAN. The HSE06 value comes from the same code and supercells as its levels, with no dispersion forces. The rev-vdW-DF2 value comes from single points in VASP on r²SCAN's structures and spins, at each charge within 0.5 eV of the lowest in r²SCAN. HSE06's and rev-vdW-DF2's formation energies haven't been checked against measurements.", "r²SCAN": {"program": "VASP, shifted towards our DFT code", "charge": 1, "energy_eV": 2.77}, "HSE06": {"program": "our DFT code", "charge": 1, "energy_eV": 2.45, "by_charge_with_fermi_level_at_valence_band_top_eV": {"+1": -0.17, "0": 4.64}}, "rev-vdW-DF2": {"program": "VASP, shifted towards our DFT code", "charge": 1, "energy_eV": 2.96}, "agreement": {"on_the_sign": "they agree", "spread_eV": 0.51}}, "explaining_quantities": {"about": "These are for the first supercell, and the charges that came out stable, except those whose energy is only an estimate. Each functional relaxes from the last one's structure, and stops once it's predicted to gain under 8 meV more (16 in r²SCAN, after its first step), so distances may be a few hundredths of an Å off its own minimum, or still the last one's. One k-point can split bonds that should be equal, by as much as 6% for a soft centre in a narrow gap, and so a splitting of that size doesn't show a real distortion. A guest's move off its site may be false too. Orbitals are Kohn–Sham ones at the supercell's one k-point, which misses the band edges, and count from that functional's own valence-band top with no correction for the cell's charge, so they aren't transition levels. The nearest atoms needn't all be bonded.", "host_band_edges_on_r²SCAN's_structure_with_the_mean_potentials_aligned": {"r²SCAN": {"valence_band_top_eV": 0.0, "conduction_band_bottom_eV": 4.24}, "HSE06": {"valence_band_top_eV": -0.69, "conduction_band_bottom_eV": 4.59}}, "host_static_permittivity_in_r²SCAN_principal_values": [26.0, 26.0, 26.7], "r²SCAN": {"moments_and_shares": "within VASP's atomic spheres", "nearest_atoms_of_the_replaced_atom_Å": {"La": [2.73, 2.73, 2.73, 2.73, 2.73, 2.73], "O": [3.14, 3.14, 3.14, 3.14, 3.14, 3.14]}, "by_charge": {"+1": {"nearest_atoms_Å": {"La": [2.95, 2.95, 2.96, 2.96, 2.96, 2.96], "O": [3.14, 3.14, 3.14, 3.15, 3.15, 3.15]}, "guest_off_its_site_Å": 0.01, "largest_move_of_a_host_atom_Å": 0.24, "the_cell's_moment_μB": 0, "highest_filled_orbital": {"eV": -0.03, "percent_on_the_guest": 0}, "lowest_empty_orbital": {"eV": 4.33, "percent_on_the_guest": 0}}}}, "HSE06": {"moments_and_shares": "Hirshfeld's and Voronoi's, in our DFT code", "nearest_atoms_of_the_replaced_atom_Å": {"La": [2.73, 2.73, 2.73, 2.73, 2.73, 2.73], "O": [3.14, 3.14, 3.14, 3.14, 3.14, 3.14]}, "by_charge": {"+1": {"nearest_atoms_Å": {"La": [2.95, 2.95, 2.95, 2.95, 2.95, 2.95], "O": [3.14, 3.14, 3.15, 3.15, 3.15, 3.15]}, "guest_off_its_site_Å": 0.0, "largest_move_of_a_host_atom_Å": 0.23, "the_cell's_moment_μB": 0, "highest_filled_orbital": {"eV": -0.03, "percent_on_the_guest": 0}, "lowest_empty_orbital": {"eV": 5.39, "percent_on_the_guest": 1}}, "0": {"nearest_atoms_Å": {"La": [2.94, 2.94, 2.96, 2.96, 2.98, 2.98], "O": [3.12, 3.12, 3.15, 3.15, 3.15, 3.15]}, "guest_off_its_site_Å": 0.0, "largest_move_of_a_host_atom_Å": 0.27, "the_cell's_moment_μB": 1, "moment_on_the_guest_μB": 0.0, "highest_filled_orbital": {"eV": 4.09, "percent_on_the_guest": 0}, "lowest_empty_orbital": {"eV": 5.32, "percent_on_the_guest": 1}}, "-1": {"is_settled": false, "nearest_atoms_Å": {"La": [2.93, 2.93, 2.96, 2.96, 2.99, 3.0], "O": [3.1, 3.1, 3.14, 3.14, 3.16, 3.16]}, "guest_off_its_site_Å": 0.0, "largest_move_of_a_host_atom_Å": 0.31, "the_cell's_moment_μB": 0, "highest_filled_orbital": {"eV": 4.27, "percent_on_the_guest": 0}, "lowest_empty_orbital": {"eV": 5.41, "percent_on_the_guest": 1}}}}, "DD-RSH-CAM": {"moments_and_shares": "Hirshfeld's and Voronoi's, in our DFT code", "nearest_atoms_of_the_replaced_atom_Å": {"La": [2.73, 2.73, 2.73, 2.73, 2.73, 2.73], "O": [3.14, 3.14, 3.14, 3.14, 3.14, 3.14]}, "by_charge": {"+1": {"nearest_atoms_Å": {"La": [2.95, 2.95, 2.95, 2.96, 2.96, 2.96], "O": [3.14, 3.15, 3.15, 3.15, 3.15, 3.15]}, "guest_off_its_site_Å": 0.0, "largest_move_of_a_host_atom_Å": 0.23, "the_cell's_moment_μB": 0, "highest_filled_orbital": {"eV": -0.03, "percent_on_the_guest": 0}, "lowest_empty_orbital": {"eV": 6.42, "percent_on_the_guest": 1}}, "0": {"nearest_atoms_Å": {"La": [2.95, 2.95, 2.96, 2.96, 2.98, 2.98], "O": [3.12, 3.12, 3.15, 3.15, 3.15, 3.15]}, "guest_off_its_site_Å": 0.0, "largest_move_of_a_host_atom_Å": 0.28, "the_cell's_moment_μB": 1, "moment_on_the_guest_μB": 0.0, "highest_filled_orbital": {"eV": 4.44, "percent_on_the_guest": 0}, "lowest_empty_orbital": {"eV": 6.33, "percent_on_the_guest": 1}}, "-1": {"is_settled": false, "nearest_atoms_Å": {"La": [2.94, 2.94, 2.98, 2.98, 3.0, 3.0], "O": [3.1, 3.11, 3.14, 3.14, 3.16, 3.16]}, "guest_off_its_site_Å": 0.0, "largest_move_of_a_host_atom_Å": 0.33, "the_cell's_moment_μB": 0, "highest_filled_orbital": {"eV": 4.59, "percent_on_the_guest": 1}, "lowest_empty_orbital": {"eV": 6.45, "percent_on_the_guest": 1}}}}}, "structure": {"host": {"relaxed_in": "r²SCAN", "relaxed_by": "our DFT code", "cell": {"a": 3.935, "c": 6.127}, "sites": [["La", "2d", "1/3", "2/3", 0.2462], ["O", "1a", 0, 0, 0], ["O", "2d", "1/3", "2/3", 0.6461]], "starting_structure": "a calculated one from the Materials Project"}, "defect_in_r²SCAN": {"supercell_vectors_Å": [[7.871, 0.0, -6.127], [-3.935, 6.816, -6.127], [3.935, 6.816, 6.127]], "the_16_nearest_atoms_from_the_guest_by_charge_Å": {"+1": [["La", 2.11, 1.19, -1.68], ["La", -2.12, -1.19, 1.68], ["La", 2.08, -1.24, 1.69], ["La", 0.02, 2.43, 1.69], ["La", -2.1, 1.24, -1.68], ["La", -0.03, -2.44, -1.68], ["O", 1.88, -1.12, -2.25], ["O", 1.91, 1.07, 2.26], ["O", 0.02, 2.2, -2.25], ["O", -0.03, -2.2, 2.25], ["O", -1.93, -1.08, -2.25], ["O", -1.9, 1.12, 2.26], ["O", 3.83, 0.0, 0.03], ["O", 1.91, 3.32, -0.02], ["O", 1.92, -3.32, -0.02], ["O", -1.93, 3.32, 0.03]]}}}, "notes": {"on all the methods": ["Charges from +1 to −1 were calculated, in a supercell of 60 atoms whose images lie 10.0 Å apart. There, at one mean-value k-point, away from Γ, VASP relaxed 48 defect structures with PBEsol, and then, with r²SCAN, the best at each charge that the defect held. A relaxation stops, often at its first step in the second functional, once it is predicted to gain under 4 meV more in the first or 8 meV in the second (16 after its first step), and that gain is counted. One that runs out of steps may have up to 50 meV left. The size correction (after Kumagai and Oba) uses a static permittivity of 26 to 27 by axis. Of the structures in PBEsol, 28 began from random distortions on the reported site, at charges of +1, 0 and −1, and 16 of these came to no usable end. Where PBEsol left other forms near the best there, the lowest few were relaxed in r²SCAN too. That stage found no clearly lower state that is counted. Each of two sites of O had its own search through the charges. The numbers here are for the site O1, on which the defect costs least in PBEsol at a charge of +1.", "Much of the conduction-band bottom lies on La, whose 4f levels r²SCAN misplaces, so the defect's levels are less sure than usual. At a charge of −1 the extra electrons spread widely from each of the search's usual starting structures that settled in PBEsol, whose conduction band lies too low. So four distorted starting structures were relaxed again at a k-point where that band lies 0.05 eV higher. None gave a settled structure with those electrons localised in the gap. A DX centre isn't ruled out.", "The levels on the other site are only for information, and are from r²SCAN's energies in the first supercell, counted from HSE06's valence-band top. On O2 it costs 1.65 eV more in mid-gap, and has (+1/−1) unsettled at 4.67 eV. So a lower state on another site may have been missed.", "Only the nearest neighbours are listed, so longer bonds may be left out.", "An element's sites are numbered in the order in which the structure lists them.", "Every value leaves out spin–orbit coupling, which in r²SCAN hardly changes the host's gap.", "The host was relaxed with its symmetry kept. On a coarser k-mesh that both codes took, VASP's gap with the supercell's PAW files differs from our DFT code's in HSE06 by +0.012 eV (+0.2%), and in DD-RSH-CAM by +0.013 eV (+0.2%).", "DD-RSH-CAM's share of exact exchange comes from the electronic permittivity in r²SCAN, and wasn't made self-consistent. Fitted to the screening in the random-phase approximation on r²SCAN's bands, its inverse range is 1.44 Å⁻¹.", "The search can still miss a lower structure. In 91 settled defects of a random sample, twelve further random starting structures at each charge that they held lowered the least energy at some Fermi level by over 0.1 eV in 11, in r²SCAN's first supercell. The median of those falls was 0.4 eV (17% of the gap), and the largest 1.9 eV. Counting unstable charges too, 27 of 424 states fell by over 0.1 eV. This record's values include no such further random structures.", "To scale any error here, 0.1 eV is 1.9% of this crystal's gap in HSE06. The tests and other runs of ours that the methods' notes cite mostly used earlier builds of the programs."], "on r²SCAN": ["Aligned by the mean electrostatic potential, HSE06's valence-band top lies 0.69 eV below r²SCAN's, and its conduction-band bottom 0.35 eV above r²SCAN's, whose gap is 4.24 eV with the supercell's settings. Unless it is said below, a deep level stays put while those edges move, so its depth changes by that edge's shift.", "With r²SCAN, VASP also relaxed the states that are stable or nearly so in a larger supercell, of 120 atoms whose images lie 13.6 Å apart, and corrected them likewise. That changed their energies by +0.10 eV at +1. The results include those changes, while the structures are the first cell's. Any other charge takes the change of the nearest one that was repeated. Counting from the valence-band top, the first cell alone gave (+1/0) not settled.", "The level (+1/0) isn't settled: at a charge of 0, the search for a trapped electron found, as its lowest, one that has at most a quarter of its orbital on any one atom, and whose depth this method can't give. It isn't known whether the defect can turn negative.", "At a charge of +1, it has 6 La at 2.95 Å and 6 O at 3.15 Å, where O had 6 La at 2.73 Å and 6 O at 3.14 Å.", "These further numbers aren't settled. A state at a charge of 0 isn't counted, since a carrier might trap itself more deeply. If it is counted, then by r²SCAN's own states, at +1, 0 and −1, (+1/0) lies 0.55 eV below the conduction-band bottom. At a charge of 0 the search for a trapped electron found one that is bound by 0.62 eV, but only 14% of it lies on its leading atom. The distortion that traps the electron costs 0.88 eV, so that its light would peak at 3.79 eV.", "These numbers aren't settled, and are only for information. With the Fermi level at the valence-band top, the formation energy came out at 3.10 eV or less at a charge of 0. A bound isn't a run's energy, but that of the next charge with a weakly bound carrier added.", "Br₂ and O₂ are taken as no richer than at 1000 K and 1 bar, and all else is at 0 K. With the Fermi level less than 2.15 eV above the valence-band top its energy is below zero, so it would form until it had pushed the Fermi level back.", "HSE06 often makes so wide a gap too narrow, by a few tenths of an eV or, in the widest, by over 2 eV, so levels may lie further from one edge or both than is given, and one just inside the true gap may be missed. The edges' error also passes into the formation energies of charged states, and of those with a shallow or localised carrier.", "The chemical potentials rest on energies at 0 K in r²SCAN, by our DFT code, of the elements, the host and any competing phases, each relaxed within its symmetry and searched for lower magnetic states in small cells. Those phases were picked from lists of known and predicted crystals by earlier calculations and learned potentials' estimates, so one may have been missed. Unmeasured cells that seem to be only the host with a little of the guest weren't counted.", "The potentials depend on a compound of which our lists have no measured structure. If it isn't really so stable, the defect would usually cost less."], "on HSE06": ["Our DFT code then relaxed the perfect cell and three of the defect's structures in HSE06, on the same lattice. The perfect cell's atoms moved by up to 0.01 Å, which gained 0.01 eV, and the defect's structures were given the same moves beforehand. The valence-band top and the gap of 5.23 eV are HSE06's by our DFT code for the crystal's own cell, whose atoms were relaxed likewise, but on a k-mesh and with its symmetry kept. That narrowed the gap by 0.05 eV.", "A carrier that is widely spread in r²SCAN isn't shown to be localised in the hybrid. Such an electron's level is less sure.", "A charge of −1 isn't counted, since its last carriers may belong to the host, and stay near the defect only in so small a cell. But it may be a real state of the defect.", "At each structure's end our DFT code searched for a lower electronic state, with the net spin free. The atoms were held in that search, so it can miss a state that is lower only once they have moved. For the states that count it found none more than 0.03 eV lower.", "With r²SCAN, VASP also relaxed the states that are stable or nearly so in a larger supercell, of 120 atoms whose images lie 13.6 Å apart, and corrected them likewise. That changed their energies by +0.10 eV at +1. HSE06 wasn't run in that cell, and its energies at those charges are given the same changes. Any other charge takes the change of the nearest one that was repeated.", "As the Fermi level rises through the gap, the defect's charge seems to go from +1 to 0, then −1. (+1/0) lies 4.81 eV above the valence-band top and 0.42 eV below the conduction-band bottom. (0/−1) isn't settled, and came out 4.92 eV above the valence-band top and 0.32 eV below the conduction-band bottom.", "Counting from the valence-band top, the study from r²SCAN's energies, in HSE06's gap of 5.28 eV on r²SCAN's structure, has (+1/0) not settled.", "At a charge of +1, it has 6 La at 2.95 Å and 6 O at 3.14 Å, where O had 6 La at 2.73 Å and 6 O at 3.14 Å. At a charge of 0, with one unpaired electron and 72% of the atoms' spin on six La, it has 6 La at 2.94 to 2.98 Å and 6 O at 3.12 to 3.15 Å, where O had 6 La at 2.73 Å and 6 O at 3.14 Å. At a charge of −1, it has 6 La at 2.93 to 3.00 Å and 6 O at 3.10 to 3.16 Å, where O had 6 La at 2.73 Å and 6 O at 3.14 Å.", "The defect's own relaxation in HSE06 gained 0.02 eV at +1, 0.01 eV at 0 and 0.02 eV at −1. At a charge of 0 the hybrid started from a structure that may spread the electron too far in so polar a crystal, so its level may be deeper.", "The following capture's numbers are only for information, and aren't settled, since a carrier has a wide orbital, which so small a cell confines. At a charge of 0 the defect can capture a hole from the valence-band top, which frees 4.81 eV. The atoms then move, by 2.7 amu^½ Å in mass-weighted distance, and give 0.94 eV to phonons, so the emission peaks at 3.87 eV. Of that relaxation, 0.31 eV is the correction for the cell's size, mostly for the ions' polarisation beyond it. The motion and its forces are only those within the cell. By the forces that set off that motion, the phonons' mean energy is 52 meV, and so the Huang–Rhys factor is 18. That makes the band 0.52 eV wide at half its height in the cold, and 0.59 eV at 300 K. The two states' parabolas cross 4.0 eV up, which is the classical barrier to capture without light. Any error in HSE06's gap passes into these energies.", "HSE06 often makes so wide a gap too narrow, by a few tenths of an eV or, in the widest, by over 2 eV, so levels may lie further from one edge or both than is given, and one just inside the true gap may be missed."], "on DD-RSH-CAM": ["Our DFT code then relaxed the perfect cell and three of the defect's structures in DD-RSH-CAM, on the same lattice. The perfect cell's atoms moved by up to 0.01 Å, which gained 0.03 eV, and the defect's structures were given the same moves beforehand. The valence-band top and the gap of 6.23 eV are DD-RSH-CAM's by our DFT code for the crystal's own cell, whose atoms were relaxed likewise, but on a k-mesh and with its symmetry kept. That narrowed the gap by 0.07 eV. DD-RSH-CAM's share of exact exchange falls from 100% at short range to 22% at long range, which is the inverse of the crystal's electronic permittivity, and is half way between at 0.3 Å.", "A carrier that is widely spread in r²SCAN isn't shown to be localised in the hybrid. Such an electron's level is less sure.", "A charge of −1 isn't counted, since its last carriers may belong to the host, and stay near the defect only in so small a cell. But it may be a real state of the defect.", "At each structure's end our DFT code searched for a lower electronic state, with the net spin free. The atoms were held in that search, so it can miss a state that is lower only once they have moved. For the states that count it found none more than 0.03 eV lower.", "With r²SCAN, VASP also relaxed the states that are stable or nearly so in a larger supercell, of 120 atoms whose images lie 13.6 Å apart, and corrected them likewise. That changed their energies by +0.10 eV at +1. DD-RSH-CAM wasn't run in that cell, and its energies at those charges are given the same changes. Any other charge takes the change of the nearest one that was repeated.", "As the Fermi level rises through the gap, the defect's charge seems to go from +1 to 0, then −1. (+1/0) lies 5.51 eV above the valence-band top and 0.73 eV below the conduction-band bottom. (0/−1) isn't settled, and came out 5.60 eV above the valence-band top and 0.63 eV below the conduction-band bottom.", "Counting from the valence-band top, the study from r²SCAN's energies, in HSE06's gap of 5.3 eV, has (+1/0) not settled.", "At a charge of +1, it has 6 La at 2.95 Å and 6 O at 3.15 Å, where O had 6 La at 2.73 Å and 6 O at 3.14 Å. At a charge of 0, with one unpaired electron and 70% of the atoms' spin on six La, it has 6 La at 2.95 to 2.98 Å and 6 O at 3.12 to 3.15 Å, where O had 6 La at 2.73 Å and 6 O at 3.14 Å. At a charge of −1, it has 6 La at 2.94 to 3.00 Å and 6 O at 3.10 to 3.16 Å, where O had 6 La at 2.73 Å and 6 O at 3.14 Å.", "The defect's own relaxation in DD-RSH-CAM gained 0.03 eV at +1, 0.01 eV at 0 and 0.04 eV at −1. At a charge of 0 the hybrid started from a structure that may spread the electron too far in so polar a crystal, so its level may be deeper.", "The following capture's numbers are only for information, and aren't settled, since a carrier has a wide orbital, which so small a cell confines. At a charge of 0 the defect can capture a hole from the valence-band top, which frees 5.51 eV. The atoms then move, by 2.7 amu^½ Å in mass-weighted distance, and give 1.00 eV to phonons, so the emission peaks at 4.51 eV. Of that relaxation, 0.31 eV is the correction for the cell's size, mostly for the ions' polarisation beyond it. The motion and its forces are only those within the cell. By the forces that set off that motion, the phonons' mean energy is 53 meV, and so the Huang–Rhys factor is 19. That makes the band 0.54 eV wide at half its height in the cold, and 0.62 eV at 300 K. The two states' parabolas cross 5.1 eV up, which is the classical barrier to capture without light. Any error in DD-RSH-CAM's gap passes into these energies.", "In our tests on oxides of Zn, Cd or main-group metals, DD-RSH-CAM's gap was usually wider than the measured one, in nine of them by 0.7 eV on average. So this gap may be too wide, and levels may lie nearer one edge or both than is given."]}, "run_times": ["HSE06 single point, with a search for lower states, in our DFT code (60 atoms): 315 s on 8 vCPUs (AMD EPYC).", "HSE06 relaxation, with a search for lower states, in our DFT code (60 atoms): 194 s on 8 vCPUs (AMD EPYC).", "HSE06 band edges of the host in our DFT code (5 atoms): 12 s on 16 vCPUs (AMD EPYC).", "HSE06 relaxation of the host's own cell in our DFT code (5 atoms): 23 s on 8 vCPUs (AMD EPYC).", "HSE06 band edges of the host in our DFT code (5 atoms): 26 s on 8 vCPUs (AMD EPYC).", "HSE06 relaxation, with a search for lower states, in our DFT code, 3 runs (60 atoms): 15 to 21 s each on one H200.", "DD-RSH-CAM single point, with a search for lower states, in our DFT code (60 atoms): 382 s on 8 vCPUs (AMD EPYC).", "DD-RSH-CAM relaxation, with a search for lower states, in our DFT code (60 atoms): 399 s on 8 vCPUs (AMD EPYC).", "DD-RSH-CAM band edges of the host in our DFT code (5 atoms): 14 s on 16 vCPUs (AMD EPYC).", "DD-RSH-CAM relaxation of the host's own cell in our DFT code (5 atoms): 40 s on 8 vCPUs (Intel Xeon).", "DD-RSH-CAM band edges of the host in our DFT code (5 atoms): 98 s on 8 vCPUs (Intel Xeon).", "DD-RSH-CAM relaxation, with a search for lower states, in our DFT code, 3 runs (60 atoms): 21 to 37 s each on one H200.", "HSE06 single point, with a search for lower states, in our DFT code (60 atoms): 9 s on one H200.", "DD-RSH-CAM single point, with a search for lower states, in our DFT code (60 atoms): 12 s on one H200.", "HSE06 single point of a reference in our DFT code, 2 runs (2 to 4 atoms): 10 to 15 s each on 8 vCPUs (AMD EPYC).", "r²SCAN single point, with a search for lower states, in our DFT code, 2 runs (60 atoms): 40 to 45 s each on 8 vCPUs (AMD EPYC).", "r²SCAN single point of a reference in our DFT code, 2 runs (2 to 4 atoms): 4 to 9 s each on 8 vCPUs (AMD EPYC, Intel Xeon)."]}